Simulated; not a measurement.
{"material": "amorphous Si₅₃Ca₄₇ oxynitride with 16% N", "nominal_atomic_percent": {"Ca": 19.45, "N": 9.38, "O": 49.24, "Si": 21.93}, "how_its_cells_were_made": "The learned potential PET-MAD-S 1.6 cooled 6 melts of about 103 atoms (starting temperature 3800 to 4300 K) at 83 to 95 K/ps, with its pressure corrected to DFT's, to 45% of their starting temperature, and then to 300 K in a few ps. VASP, in r²SCAN+rVV10 without spin, then relaxed each glass's atoms and volume at 0 K. Springs kept the hot anions from pairing. So fast a quench leaves more disorder than a real glass has, and the composition may really crystallise or unmix.", "cell": "Number 3 of 6. One cell's values scatter about the glass's.", "atoms_in_the_cell": {"Ca": 21, "N": 10, "O": 52, "Si": 23}, "structure": {"method": "A learned potential's quench, last relaxed in r²SCAN+rVV10 by our DFT code.", "cubic_cell_side_angstrom": 11.189, "positions_angstrom": {"Ca": [[0.46, 0.47, 7.18], [4.13, 3.34, 2.62], [3.37, 9.2, 9.67], [5.66, 10.53, 5.04], [0.04, 5.59, 0.93], [8.46, 8.25, 9.85], [3.29, 9.5, 2.09], [3.09, 1.68, 5.4], [7.04, 5.37, 0.87], [10.02, 3.43, 6.98], [2.52, 9.02, 5.64], [6.32, 9.06, 1.36], [10.66, 2.49, 10.72], [2.04, 5.77, 8.26], [7.16, 0.55, 8.26], [4.61, 3.82, 10.04], [10.89, 6.26, 5.13], [9.23, 0.09, 1.53], [9.42, 3.24, 3.01], [6.31, 3.08, 5.8], [8.83, 8.97, 6.06]], "N": [[1.97, 3.1, 3.72], [6.93, 0.73, 10.72], [11.09, 1.24, 2.9], [3.78, 6.56, 10.14], [7.85, 1.85, 4.16], [6.25, 8.48, 5.98], [4.32, 1.69, 10.96], [0.97, 9.3, 9.75], [2.57, 1.06, 8.08], [1.66, 8.15, 3.46]], "O": [[2.28, 11.01, 11.15], [8.8, 7.0, 4.84], [8.76, 2.26, 0.88], [0.2, 2.37, 8.54], [5.19, 8.01, 8.48], [0.62, 5.71, 3.15], [4.37, 4.03, 5.1], [8.43, 1.86, 6.86], [10.75, 0.21, 11.03], [7.6, 4.55, 6.85], [0.22, 3.41, 1.49], [8.03, 5.05, 3.03], [6.02, 5.46, 8.87], [6.14, 6.5, 4.17], [0.18, 5.2, 9.9], [10.64, 9.89, 3.64], [2.21, 6.4, 1.24], [10.67, 4.04, 4.87], [1.76, 2.34, 10.44], [1.58, 7.94, 7.52], [2.77, 3.76, 8.55], [4.39, 7.73, 1.39], [4.78, 10.19, 0.27], [6.8, 3.55, 10.78], [6.37, 2.31, 1.87], [7.43, 9.52, 8.24], [8.66, 9.16, 0.75], [8.82, 5.27, 9.06], [1.44, 11.07, 4.96], [6.77, 10.93, 2.75], [3.29, 5.81, 3.49], [10.38, 7.48, 8.89], [1.12, 2.58, 6.18], [1.93, 5.08, 5.64], [0.84, 9.58, 1.35], [4.59, 5.01, 1.0], [10.88, 5.5, 7.35], [5.13, 1.48, 4.0], [4.04, 6.72, 5.76], [3.92, 10.57, 6.57], [7.74, 7.54, 2.48], [7.72, 10.84, 5.81], [10.12, 0.58, 5.35], [7.62, 7.13, 7.83], [10.41, 7.74, 2.26], [6.49, 7.29, 10.69], [2.41, 1.76, 1.68], [10.68, 9.55, 7.32], [5.25, 1.54, 7.16], [9.1, 6.54, 0.43], [4.47, 8.77, 4.09], [4.9, 10.98, 9.05]], "Si": [[7.2, 2.19, 0.37], [6.51, 8.37, 7.58], [9.01, 7.75, 1.46], [0.34, 8.62, 8.36], [1.95, 6.54, 2.89], [4.11, 0.51, 7.76], [8.51, 1.0, 5.47], [10.36, 5.83, 8.83], [7.73, 6.44, 3.77], [5.36, 6.83, 9.63], [2.75, 1.39, 0.13], [1.07, 3.67, 5.01], [0.76, 10.33, 11.02], [0.05, 0.19, 4.17], [1.07, 2.4, 2.47], [3.46, 5.33, 5.04], [6.56, 1.3, 3.17], [1.86, 2.45, 8.75], [0.33, 8.84, 2.72], [3.8, 6.42, 0.67], [5.27, 0.34, 10.66], [7.49, 5.51, 8.09], [5.25, 7.62, 4.97]]}}, "density": {"method": "The volume that VASP's r²SCAN+rVV10 gave after the learned potential's quench.", "known_error": "It was 4% from the measured density (root mean square) in 45 oxide glasses and dense films.", "g_per_cm3": 2.92}, "thermal_conductivity": {"method": "Calculated by the harmonic theory of Allen and Feldman, in r²SCAN+rVV10 without spin, by our plane-wave PAW DFT code. That relaxed the cell's atoms again at its volume, to 0.003 eV/Å, and found its force constants by perturbation theory, at 500 eV and Γ. They were interpolated to 4×4×4 wavevectors, with the long-ranged forces of the Born charges. A mode's diffusivity sums its couplings to the others by the heat flux, and we gave that sum's delta function a Gaussian's standard deviation of 1.2 meV, which is four spacings of the lower half of the modes. The modes have Bose–Einstein statistics, and the structure is frozen at every temperature. Anharmonicity, the long free paths of sound waves, any electrons' heat and a film's interfaces are left out.", "known_error": "It usually reads low, and it failed its check on films. For about 55 bulk oxide glasses at room temperature, it gave a median 0.8 of the measured value, and 0.65 to 1.1 for eight in ten. About a quarter of those were measured as diffusivities, which we multiplied by our own heat capacities. For 19 oxide and nitride films the median was 0.8 too, but that range was 0.5 to 1.6, and it predicted the changes between one laboratory's films no better than assuming none. In–Zn and In–Ga–Zn oxides read 0.45 to 0.75, and no oxide of Hf or Zr could be checked. Other temperatures are nearly unchecked, and the cold values can be much lower still, as Si₃N₄'s was at 100 K.", "at_300_k_w_per_m_k": 0.908, "along_x_y_and_z_at_300_k_w_per_m_k": [0.885, 0.9, 0.939], "by_temperature_w_per_m_k": {"100 K": 0.493, "150 K": 0.667, "200 K": 0.779, "250 K": 0.854, "300 K": 0.908, "400 K": 0.978, "500 K": 1.02, "600 K": 1.05}}, "dielectric_response": {"method": "Perturbation theory in r²SCAN+rVV10 by our DFT code, on a shifted 2×2×2 mesh, with the ions' part from the harmonic modes at Γ. One soft mode can dominate that part in a cell.", "known_error": "These weren't themselves checked against measurements. In 356 oxide cells both constants were a median 2% above those of a method in VASP, whose static constant erred by about 25% against measured oxides. That one was 1.6 to 1.8 times too high for five of nine films with much La or Zr, and only 0.4 to 0.6 of the four highest measured constants, those of Nb₂O₅, SrTa₂O₆, LaLuO₃ and a bismuth borate.", "electronic_dielectric_constant": 2.96, "static_dielectric_constant": 11.5, "mean_born_charges_e": {"Ca": 2.38, "N": -2.17, "O": -1.89, "Si": 3.03}}, "run_times": ["r²SCAN+rVV10 relaxation, perturbation theory with a field and Allen–Feldman sums in our DFT code (106 atoms): 462 s on 16 vCPUs (AMD EPYC)."]}